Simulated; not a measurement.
{"formula": "YGaSe2", "space_group": "R-3m", "property": "Bader charges", "method": {"name": "r²SCAN+rVV10, with Bader's analysis of the density", "program": "our DFT code", "known_error": "In our tests on over 100 crystals, our DFT code's and VASP's mean charges of an element differed by 0.01 e in the median, and by about 0.3 e at most, in perchlorates, where our DFT code's match a calculation with all the electrons."}, "notes": ["A Bader charge is not an oxidation state: in a salt it's usually smaller, and in an alloy it also counts how the atoms share the space.", "Our own script averages the atoms' charges, and gives any maximum of the density on a bond between two like atoms of a non-metal or metalloid to those atoms."], "caution": "The crystal's structure or ground state is in some doubt; see the notes after the results.", "structure": {"cell": {"a": 4.09, "c": 21.554}, "sites": [["Y", "3a", 0, 0, 0], ["Ga", "3b", 0, 0, 0.5], ["Se", "6c", 0, 0, 0.2579]], "relaxed_in": "r²SCAN+rVV10", "starting_structure": "a calculated one from the Alexandria database"}, "values": {"mean_charges_e": {"Y": 1.93, "Ga": 0.58, "Se": -1.25}, "mean_basin_volumes_Å3": {"Y": 15.3, "Ga": 22.3, "Se": 33.3}}, "ground_state": {"method": "r²SCAN+rVV10", "program": "our DFT code", "energy_above_hull_meV_per_atom": 130, "magnetic_order": "none"}, "notes_on_the_results": {"notes": ["The remaining notes are on the crystal's structure and ground state.", "At its size, the gap in r²SCAN+rVV10 is typically 20 to 40% too narrow, by our tests, and can be under half the real one."]}, "run_times": {"this_property": ["Our DFT code, r²SCAN+rVV10 single point with Bader charges (4 atoms, 392 k-points): 10 s on 4 vCPUs (AMD EPYC)."]}}